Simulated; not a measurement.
{"formula": "Li3Ni2Fe2O8", "space_group": "P-1", "property": "band gap", "method": {"name": "HSE06, without phonons or spin–orbit coupling", "program": "dft", "known_error": "In our tests on 44 magnetic insulators of 3d metals, HSE06 missed the measured gap, mostly an edge of absorption, by 0.7 eV on average, and was usually too wide."}, "notes": ["The least direct gap is taken within one spin.", "HSE06 can hold up moments and open a false gap in a compound that is really a metal, as many with one d electron or a mixed valence are.", "Coordinates of k are in the reciprocal axes of the conventional cell.", "The remaining notes are on the crystal's structure and ground state.", "r²SCAN+U can choose the wrong magnetic order, or give one to a crystal that really has none."], "structure": {"cell": {"a": 5.793, "b": 5.775, "c": 5.799, "alpha": 118.91, "beta": 119.58, "gamma": 90.53}, "sites": [["Li", "1a", 0, 0, 0], ["Li", "1c", 0, 0.5, 0], ["Li", "1f", 0.5, 0, 0.5], ["Ni", "1d", 0.5, 0, 0], ["Ni", "1e", 0.5, 0.5, 0], ["Fe", "1g", 0, 0.5, 0.5], ["Fe", "1h", 0.5, 0.5, 0.5], ["O", "2i", 0.2595, 0.7227, 0.9777], ["O", "2i", 0.262, 0.2692, 0.4847], ["O", "2i", 0.2745, 0.7255, 0.5044], ["O", "2i", 0.2923, 0.2912, 0.0492]], "relaxed_in": "r²SCAN+U (U = 2.4 eV on Ni and 2.5 eV on Fe)", "starting_structure": "a calculated one from the Materials Project"}, "values": {"band_gap_eV": 1.0, "gap_type": "between opposite spins", "valence_top_at": "zone-boundary point k = (0.5, 0, −0.5)", "conduction_bottom_at": "zone-boundary point k = (0, 0, 0.5)", "least_direct_gap_eV": 1.58, "least_direct_gap_at": "zone-boundary point k = (0.5, −0.5, 0)", "sizes_of_the_largest_moments_within_atomic_spheres_μB": {"Fe": 4.01, "Ni": 1.69, "O": 0.16}}, "ground_state": {"method": "r²SCAN+U", "program": "dft", "energy_above_hull_meV_per_atom": 62, "band_gap_eV": 0.1, "magnetic_order": "ferrimagnetic"}, "notes_on_the_results": {"notes": ["The valence top is in the majority spin, and the conduction bottom in the other."]}, "run_times": {"this_property": ["HSE06 single point with band energies, 3 runs (15 atoms, 48 k-points, spin-polarised): from 23 s to 30 s (both of those: bands at 5 k-points) on 16 vCPUs (AMD EPYC), summing to 80 s.", "PBEsol+U single point, 6 runs (15 atoms, 3×3×3 k-mesh, spin-polarised): 8 to 17 s each on 4 vCPUs (Intel Xeon), summing to 76 s.", "PBEsol+U search for the lowest filling of the orbitals (15 atoms, 3×3×3 k-mesh, spin-polarised, light settings): 24 s on 4 vCPUs (Intel Xeon).", "Together these used 28 vCPU-minutes."]}}